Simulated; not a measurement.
{"material": "amorphous B₅₃Al₃₅Zn₁₂ oxide", "family": "silicate glasses and oxynitrides", "design": {"base": "B", "second": "Al", "second_percent": 35, "third": "Zn", "third_percent": 12, "fourth": null, "fourth_percent": 0, "nitrogen": 0}, "nominal_atomic_percent": {"Al": 14.34, "B": 21.72, "O": 59.02, "Zn": 4.92}, "method": "The learned potential PET-MAD-S 1.6 cooled 6 melts of about 100 atoms (starting temperature 3200 to 3800 K) at 87 to 100 K/ps, with its pressure corrected to DFT's, to 45% of their starting temperature, and then to 300 K in a few ps. r²SCAN+rVV10 then relaxed each glass's atoms and volume at 0 K. Springs kept the hot anions from pairing. So fast a quench leaves more disorder than a real glass has, and the composition may really crystallise or unmix. VASP then calculated the cells in r²SCAN+rVV10 at one k-point, without spin. A cell counts as relaxed if no force is over 0.15 eV/Å. A learned potential proposes how the ions follow a strain or a field, and directions in which it slides are pinned. That can leave one cell's modulus a fifth too high. The moduli are Voigt's averages, an upper bound. Neighbours are counted within 1.32 times the cation's usual distance to its three nearest anions, and their means are over the cations. The mean bond length averages each kind of bond's median. The formation energy is from the elements' crystals and molecules, whose runs had their own cutoff and k-meshes, with no correction. The electrons' responses are plain r²SCAN's. The spectrum is of independent electrons on a finer mesh, with the empty bands raised by HSE06's shift. Tauc's line is fitted where α is 30,000 to 200,000 per cm, and no gap is given where it ends well below the cells' lowest transitions. The index is at 633 nm, from ε∞ in a finite field, with that spectrum's dispersion.", "check_against_measurements": {"summary": "Against measurements on dense films and bulk glasses of oxides and oxynitrides, this method's mean error, and its root-mean-square error in a change, were: density 1% low and 5% (45 cases); Young's modulus 18% low and 21% (29 cases); index 1% high and 3% (34 cases); dielectric constant κ 3% low and 37% (76 cases); Tauc gap 13% low and 23% (31 cases, and 1 with no value). Over amorphous materials of all sorts, they were 1% high and 2% for 50 bond lengths, and 1% high and 13% for 53 coordination numbers. No formation energy or thermal conductivity was compared.", "properties": {"density": {"bar": "met", "least_change_taken_as_resolved": "12%"}, "Young's modulus": {"bar": "missed, with an error in a change of 21% (23% among films), against a bar of 11% and 64% for predicting no change", "least_change_taken_as_resolved": "26%"}, "refractive index": {"bar": "missed, with an error in a change of 4.1% among films, against a bar of 3.5% and 19% for predicting no change", "least_change_taken_as_resolved": "7%"}, "dielectric constant κ": {"bar": "missed, with an error in a change of 37% (45% among films), against a bar of 15% and 90% for predicting no change", "least_change_taken_as_resolved": "57%"}, "Tauc gap": {"bar": "missed, with an error in a change of 23%, against a bar of 9% and 39% for predicting no change", "least_change_taken_as_resolved": "26%"}, "mean bond length": {"bar": "missed, with an error in a change of 2.7% among films, against a bar of 2% and 22% for predicting no change", "least_change_taken_as_resolved": "4%"}, "mean coordination number": {"bar": "missed, with an error in a change of 13% (15% among films), against a bar of 10% and 69% for predicting no change", "least_change_taken_as_resolved": "17%"}}}, "density_g_per_cm3": {"mean": 2.756, "standard_error": 0.055, "cells": 6}, "youngs_modulus_gpa": {"mean": 73.556, "standard_error": 6.288, "cells": 6}, "refractive_index": {"mean": 1.598, "standard_error": 0.011, "cells": 4}, "static_dielectric_constant": {"mean": 6.264, "standard_error": 0.238, "cells": 4}, "tauc_gap_ev": {"mean": 6.146, "standard_error": 0.102, "cells": 4}, "mean_coordination": {"mean": 3.764, "standard_error": 0.044, "cells": 6}, "mean_bond_length_angstrom": {"mean": 1.65, "standard_error": 0.007, "cells": 6}, "formation_energy_ev_per_atom": {"mean": -2.668, "standard_error": 0.009, "cells": 6}, "reuss_lower_bound_on_youngs_modulus_gpa": 59.474, "neighbours": {"Al": {"O": {"number": 4.5, "median_distance_angstrom": 1.796}}, "B": {"O": {"number": 3.077, "median_distance_angstrom": 1.378}}, "O": {"Al": {"number": 1.093, "median_distance_angstrom": 1.796}, "B": {"number": 1.13, "median_distance_angstrom": 1.378}, "Zn": {"number": 0.393, "median_distance_angstrom": 2.025}}, "Zn": {"O": {"number": 4.633, "median_distance_angstrom": 2.025}}}, "spectrum": {"note": "Near and below the gap it includes the defect states that so fast a quench leaves.", "photon_energy_ev": [5.1, 5.6, 6.1, 6.6, 7.1, 7.6, 8.1, 8.6, 9.1], "epsilon_2": [0.0, 0.005, 0.017, 0.06, 0.175, 0.307, 0.553, 0.753, 1.132]}, "notes_on_the_results": {"remarks": ["HSE06's highest filled and lowest empty levels at Γ, which may be a defect's, lie 5.84, 5.97, 5.35, 5.65 eV apart in the cells. It puts the six levels on each side of the gap 1.29 eV further apart, on average, than r²SCAN does.", "Tauc's line is fitted to the cells' mean r²SCAN spectrum of independent electrons, raised by that much, where α is 30,000 to 200,000 cm⁻¹. α first reaches 10,000 cm⁻¹ at 6.60 eV and 100,000 cm⁻¹ at 7.95 eV.", "The cells' own indices are 1.568, 1.612, 1.595, 1.617, and those cells' mean density is 2.786 g/cm³."]}, "run_times": ["melt and quench on the learned potential PET-MAD-S 1.6 (with VASP's single points, to correct its pressure), 6 runs (100 atoms): 5,020 to 5,457 s each on 4 vCPUs (Intel Xeon).", "r²SCAN+rVV10 relaxation in VASP, 6 runs (100 atoms): 529 to 2,251 s each on 16 vCPUs (AMD EPYC).", "r²SCAN response to a field in VASP, 4 runs (100 atoms): 1,202 to 1,874 s each on 16 vCPUs (AMD EPYC).", "r²SCAN+rVV10 force constants in VASP, 4 runs (100 atoms): 728 to 1,539 s each on 16 vCPUs (AMD EPYC, Intel Xeon).", "r²SCAN+rVV10 elastic constants in VASP, 6 runs (100 atoms): 1,162 to 1,714 s each on 16 vCPUs (AMD EPYC, Intel Xeon).", "HSE06 levels in VASP, 4 runs (100 atoms): 119 to 166 s each on 16 vCPUs (AMD EPYC).", "r²SCAN optical spectrum in VASP, 4 runs (100 atoms): 391 to 638 s each on 16 vCPUs (AMD EPYC, Intel Xeon)."]}